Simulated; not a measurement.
{"formula": "NbFeSn2", "space_group": "I4mm", "property": "altermagnetism and spin splitting", "method": {"name": "r²SCAN", "program": "dft", "known_error": "Its classing of a given order agreed with a second analysis for all 137 antiferromagnets in our tests, so it is as sure as the calculated order and structure."}, "notes": ["In the calculated order, spins are opposed in half of the Fe–Fe pairs at 3.16 Å and in all at 4.46 Å. The real crystal's pattern can be another.", "The values leave out spin–orbit coupling.", "The remaining notes are on the crystal's structure and ground state.", "r²SCAN puts the magnetic metals Cr, Fe and Co too low in energy beside many of their compounds, so one that has been made can seem unstable, most of all where that element is among its competing phases.", "A non-collinear magnetic order, of which none was calculated, may be lower.", "r²SCAN can give a metal moments that are too large, or that the real one lacks, and can choose the wrong order."], "caution": "The crystal's structure or ground state is in some doubt; see the notes after the results.", "values": {"is_altermagnet": false, "largest_spin_moment_within_a_sphere_μB": 2.27}, "structure": {"cell": {"a": 3.156, "c": 15.864}, "sites": [["Nb", "2a", 0, 0, 0], ["Fe", "2a", 0, 0, 0.4074], ["Sn", "2a", 0, 0, 0.6248], ["Sn", "2a", 0, 0, 0.808]], "relaxed_in": "r²SCAN", "starting_structure": "a calculated one from the Alexandria database"}, "ground_state": {"method": "r²SCAN", "program": "dft", "energy_above_hull_meV_per_atom": 126, "magnetic_order": "antiferromagnetic"}, "notes_on_the_results": {"notes": ["It isn't an altermagnet, since a translation takes one spin's atoms to the other's, which makes the two spins' bands the same at every k-point. None of the orders that were searched is one.", "The remaining notes are on the crystal's structure and ground state.", "In its magnetic order, a distortion strains the crystal by up to 1.2%, which is averaged out in the structure that is given."]}}